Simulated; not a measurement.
{"formula": "SrGeO3", "space_group": "C2/c", "property": "Bader charges", "method": {"name": "r²SCAN, with Bader's analysis of the density", "program": "our DFT code", "known_error": "In our tests on over 100 crystals, our DFT code's and VASP's mean charges of an element differed by 0.01 e in the median, and by about 0.3 e at most, in perchlorates, where our DFT code's match a calculation with all the electrons."}, "notes": ["A Bader charge is not an oxidation state: in a salt it's usually smaller, and in an alloy it also counts how the atoms share the space.", "Our own script averages the atoms' charges, and gives any maximum of the density on a bond between two like atoms of a non-metal or metalloid to those atoms.", "The remaining notes are on the crystal's structure and ground state.", "The gap in r²SCAN is typically 20 to 30% too narrow, by our tests."], "values": {"mean_charges_e": {"Sr": 1.67, "Ge": 2.42, "O": -1.36}, "mean_basin_volumes_Å3": {"Sr": 17.2, "Ge": 8.8, "O": 17.6}}, "structure": {"cell": {"a": 12.562, "b": 7.273, "c": 11.265, "beta": 111.34}, "sites": [["Sr", "4c", 0.25, 0.25, 0], ["Sr", "8f", 0.0858, 0.2437, 0.4993], ["Ge", "4e", 0, 0.8433, 0.25], ["Ge", "8f", 0.1295, 0.4525, 0.2463], ["O", "4e", 0, 0.3504, 0.25], ["O", "8f", 0.0506, 0.0612, 0.899], ["O", "8f", 0.1161, 0.3011, 0.7486], ["O", "8f", 0.1251, 0.4066, 0.0951], ["O", "8f", 0.2276, 0.4038, 0.3944]], "relaxed_in": "r²SCAN", "starting_structure": "a measured one from the Crystallography Open Database"}, "ground_state": {"method": "r²SCAN", "program": "our DFT code", "energy_above_hull_meV_per_atom": 0, "magnetic_order": "none"}, "run_times": {"this_property": ["Our DFT code, r²SCAN single point with Bader charges (30 atoms, 75 k-points): 21 s on 16 vCPUs (AMD EPYC)."]}}